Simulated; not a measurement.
{"formula": "Co2P2O7", "space_group": "P-1", "property": "surface energy and band edges", "of": {"face": "(0 1 -1)", "termination": "Co, with 2 O at 0.31 Å beneath it as cut"}, "method": {"name": "r²SCAN+U (U = 2.3 eV on Co) on a slab", "program": "dft"}, "notes": ["The cut breaks 14.0 Co–O (2.05 to 2.09 Å) bonds per nm², for the two new faces together.", "In the slab, the orbitals that have a U started from the crystal's own filling. The free atoms were slightly shaken. The outer ions' other fillings weren't searched, and one may lie lower.", "The slab is bare and stoichiometric. A learned potential (PET-OMat) chose its cut and starting positions, from which r²SCAN+U relaxed it.", "The remaining notes are on the crystal's structure and ground state.", "The crystal's structure is within 0.1 Å of space group C2/m.", "In our tests on oxides, the gap in r²SCAN with a U missed measured ones by 0.5 eV on average, and was about as often too wide as too narrow.", "r²SCAN+U can choose the wrong magnetic order, or give one to a crystal that really has none.", "With a U, an order of the d orbitals can distort a crystal far more than it really does."], "caution": "Some of these results are doubtful; see the notes after them.", "values": {"surface_energy_J_per_m2": null, "ionisation_energy_eV": null, "electron_affinity_eV": null}, "structure": {"cell": {"a": 4.496, "b": 5.278, "c": 5.306, "alpha": 103.89, "beta": 97.86, "gamma": 98.05}, "sites": [["Co", "2i", 0.4953, 0.3082, 0.6871], ["P", "2i", 0.0926, 0.7794, 0.7838], ["O", "1a", 0, 0, 0], ["O", "2i", 0.2126, 0.379, 0.376], ["O", "2i", 0.2757, 0.6174, 0.9259], ["O", "2i", 0.2803, 0.9233, 0.6241]], "relaxed_in": "r²SCAN+U (U = 2.3 eV on Co)", "starting_structure": "a calculated one from the Materials Project", "slab": {"atoms": 66, "thickness_A": 12.5, "surface_cell": {"a": 6.52, "b": 8.99, "gamma": 77.0}}}, "ground_state": {"method": "r²SCAN+U", "program": "dft", "energy_above_hull_meV_per_atom": 8, "magnetic_order": "antiferromagnetic"}, "notes_on_the_results": {"notes": ["The slab, or the cell that it's set against, may not have kept the crystal's state of spins and orbitals. So its figures are unreliable, and none is given as a value.", "The remaining notes are on the crystal's structure and ground state.", "The crystal's relaxation began in space group C2/m with 11 atoms in the primitive cell, and didn't keep that symmetry.", "The crystal lies 8 meV per atom above another structure of this formula, a measured one (COD 2006658) in space group P2_1/c."], "on_the_method": {"known_error": "None applies, since it gives no value."}}, "run_times": {"this_property": ["The learned potential PET-OMat, first guess at the structure, which DFT may not use (22 atoms): 15 s on 4 vCPUs (AMD EPYC).", "The learned potential PET-OMat, screening and relaxations of candidate slabs, 4 runs: from 2.1 min (at most 96 atoms, 1 face) to 12 min (at most 96 atoms, 12 faces) on 16 vCPUs (AMD EPYC), summing to 24 min.", "r²SCAN+U relaxation in a fixed cell, 7 runs (spin-polarised): from 45 s (22 atoms, 60 k-points, 6 steps) to 5.1 min (66 atoms, 8 k-points, cell with vacuum, 7 steps) on 16 vCPUs (AMD EPYC), summing to 22 min.", "r²SCAN+U single point, 8 runs (spin-polarised): from 12 s (22 atoms, 60 k-points) to 2.3 min (66 atoms, 12 k-points, cell with vacuum) on 16 vCPUs, summing to 7.5 min.", "r²SCAN+U single point with band energies, 2 runs (spin-polarised): 10 s (22 atoms, 40 k-points, bands at 1 k-point) and 4.7 min (88 atoms, 12 k-points, bands at 29 k-points, cell with vacuum) on 16 vCPUs (AMD EPYC).", "r²SCAN+U single point with band energies (22 atoms, 24 k-points, bands at 1 k-point, spin-polarised): 19 s on 4 vCPUs (AMD EPYC).", "HSE06 single point with band energies (22 atoms, 24 k-points, bands at 2 k-points, spin-polarised): 49 s on 16 vCPUs (AMD EPYC).", "HSE06 single point (66 atoms, 6 k-points, spin-polarised, cell with vacuum): 4.6 h on 16 vCPUs (AMD EPYC).", "Together these used 88 vCPU-hours.", "These runs were for 3 cuts of its faces together."]}}